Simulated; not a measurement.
{"defect": "interstitial C", "place": "5.0 Å into the amorphous SiO₂ from interface 2, the C face, (000-1), of 4H-SiC under SiO₂", "stack": "SiO₂ on the polar faces of 4H-SiC (model 3)", "series": ["interstitial C in a stack of SiO₂ on the polar faces of 4H-SiC (model 3), by its depth at interface 2, the C face, (000-1), of 4H-SiC under SiO₂"], "model": "The clean cell has 280 atoms and is 11.1 × 11.1 Å in the plane. It repeats 15 Å of 4H-SiC and 12 Å of amorphous SiO₂, with no vacuum. In the plane the 4H-SiC has r²SCAN's lattice constant (a = 3.078 Å). The film is one small, fully bonded network of about 2.2 g/cm³, which stands in for the glass. Interface 1 has 11 Si–O bonds to the film, with one C adatom on a hollow between three Si (the H3 site). Interface 2 has six C–Si and three C–O bonds to the film. The cell is one of 48 networks that were annealed by switching bonds under a model of springs, with eight H atoms on chosen sorts of site. The learned potential PET-MAD relaxed the lowest, and r²SCAN chose among eight for a low energy, a clean gap, a small field in the channel and a usual density. The cell was aged until 47 anneals and pushes with PET-MAD proposed nothing that r²SCAN put 0.01 eV lower. r²SCAN then relaxed its atoms and its period. A real interface has many local structures, and this is only one.", "method": "Plane-wave PAW DFT in our DFT code, with waves that fade out about a cutoff of 510 eV and end at 561, the one k-point (¼, ¼, ¼) and 0.01 eV of Gaussian smearing. The meta-GGA r²SCAN and the screened hybrid HSE06 each relaxed all the atoms, at a fixed lattice. The learned potential PET-MAD, which knows no charge, relaxed 78 starts near this site and proposed 23 forms. Rough neutral single points, and then the relaxed states' orbitals, suggested which charges could be stable with the Fermi level between about -1.6 and 4.7 eV on HSE06's scale below. No charge past ±4 was tried, nor past ±2 in a cell that differs from the clean one only by an O atom or an added H. r²SCAN relaxed the likeliest forms, and some that were built by rule, with the charge +2, +1, 0, −1 or −2. In each charge that it held, it also relaxed any new form among the lowest two that another learned potential found from those forms and 32 or more distortions. That search had two rounds, whose starts and forms are counted together, repeats included. The second had more and other distortions, and handed up to twice as many forms to r²SCAN. HSE06 relaxed the lowest of them and further starts, with the charge +2, +1, 0, −1 or −2. Each charge's lowest state was then solved again, in every functional, with a free spin and a search for lower electronic states. A charge counts only if it stays at the defect. Its periodic images are removed by this study's own solution of Komsa and Pasquarello's model, with a Gaussian charge and a fitted dipole between layers of calculated permittivity, lined up at the far atoms. As a check, HSE06 relaxed each state again in a cell of twice the area, without that search. A layer's band edges are calculated apart, in the same functional on a k-mesh, and lined up by the potential at its inner atoms. They are the bulk material's, and lack a thin layer's confinement, though a monolayer's are those of the lone sheet. A crystal's have r²SCAN's shift from spin–orbit coupling, which nothing else has, and a glass's lie in the tails of its bands. No energy has vibrations or temperature.", "known_errors": "Against 10 measured levels of dangling bonds at Si and SiC under SiO₂, HSE06 was 0.58 eV off on average (28% of the gap). That failed our check, as it did no better between like cases than predicting no change. On Si its +1/0 levels were on average 0.31 eV too low (28%), and its 0/−1 levels 0.13 eV too high (12%). On SiC those of a C adatom over a second-layer C, which may not be the measured centre, were 2.01 eV too high (62%). On the hollow site, which was tried afterwards, its +1/0 level was 0.43 eV too low (13%), and its 0/−1 level 0.92 eV too high (28%). Against 46 measured levels of main-group defects in bulk crystals, placed in the middle of such stacks' channels, HSE06 gave a value for 43, and was 0.13 eV off on average (7% of the gap). That missed our marks, but beat predicting no change between like cases. Against 24 measured levels of transition metals placed likewise, HSE06 was 0.18 eV off on average (13% of the gap). That passed our check. Against 9 measured levels in insulators, which are less surely assigned, HSE06 gave a value for 7, and was 0.54 eV off on average (8% of the insulator's calculated gap), mostly too low. That missed our marks, but beat predicting no change between like cases. Against 36 measured valence offsets at insulators, HSE06 was 0.73 eV off on average (36% of their size), mostly too low. That missed our marks, but beat predicting no change between like cases. HSE06's isotropic hyperfine couplings were a median of 22% from 9 measured ones. That missed our marks, but beat predicting no change between like cases. This stack's HSE06 barrier for holes from 4H-SiC into amorphous SiO₂, at its (0001) face, is 0.30 eV (11%) under the median of 4 laboratories' measurements, which span 1.1 eV. This stack's HSE06 barrier for electrons from the valence edge of 4H-SiC into amorphous SiO₂, at its (0001) face, is 1.05 eV (18%) under one laboratory's measurement. A 4×4 k-mesh moved r²SCAN's formation energies of seven defects by up to 0.03 eV (about 1%) in a stack on Si that is 12 Å wide, and a Si vacancy's by 0.18 eV (about 5%) in one of 11 Å. The search for forms had one round unless the method says two, and it can miss a lower one, above all in a glass. After one round, a harder search put some charge over 0.1 eV lower in r²SCAN in 18 of 70 random defects, by 0.55 eV on average (19% of those formation energies) and up to 1.3. After two, a third round did so in 8 of 50 others, by 0.47 eV on average (23% of those formation energies) and up to 1.0. A state with fewer than two unpaired electrons had our DFT code's light search for lower electronic states, and its standard one lowered none of 180 such states. In 139 defects, VASP's r²SCAN levels on the same structures differed by 0.02 eV on average (0.8% of the first layer's HSE06 gap).", "notes": ["In HSE06 these atoms have left their sites in the clean stack, by up to 2.0 Å: in charge +2, +1, 0, −1 and −2, O270. The energies and levels of such a charge include that rearrangement.", "In charge +1 the atoms ended in different forms in HSE06 and r²SCAN, so part of their difference is one of structure.", "In HSE06's charge −2 the added atom has pushed one of the stack's own over 2 Å away. The place given is the added atom's, and the trap may lie several Å from it.", "A cell of twice the area moves HSE06's energy of charge +2 by +0.23 eV, so the values aren't converged to better than that.", "The defect may have further levels in its own layer's wider gap, since a charge whose orbital lies in the bands of 4H-SiC can't be kept on it here.", "At a level outside the gap of 4H-SiC, one of the two charges would in time give its carrier to those bands. It stays at the defect here, since this thin cell's gap is wider or its own atoms hold it."], "conventions": "Edges, levels and orbitals count from each functional's own valence edge of 4H-SiC, where that layer comes nearest to the defect. A formation energy has the Fermi level there, and exchanges atoms with graphite. A solid element has its r²SCAN structure, a dense k-mesh, and no spin unless it's Cr, Mn, Fe, Co or Ni. Atoms keep their numbers in the clean stack. The near atoms' places count from the defect's centre, with z across the layers. Each is at its periodic image nearest that, so a bond may cross the cell's edge. An IAO charge is an atom's charge in our DFT code's intrinsic atomic orbitals. A distortion includes any shift of whole layers against each other, which so small a cell can exaggerate.", "band_edges_eV": {"HSE06": {"4H-SiC": {"valence": 0.0, "conduction": 3.13}, "amorphous SiO₂": {"valence": -2.5, "conduction": 4.97}}, "HISS": {"4H-SiC": {"valence": 0.0, "conduction": 3.67}, "amorphous SiO₂": {"valence": -2.86, "conduction": 5.68}}, "TASK": {"4H-SiC": {"valence": 0.0, "conduction": 2.96}, "amorphous SiO₂": {"valence": -2.27, "conduction": 6.22}}, "r²SCAN": {"4H-SiC": {"valence": 0.0, "conduction": 2.6}, "amorphous SiO₂": {"valence": -2.07, "conduction": 4.29}}, "G₀W₀ from HSE06, in the bulk crystal, on HSE06's scale, with no like correction to the defect's levels": {"known_error": "G₀W₀'s edges aren't shown to be better than the hybrids'. It has no vertex terms or vibrations, its gap of Si is 1.41 eV, or 26% over the 1.12 measured at room temperature, and a start from r²SCAN made seven crystals' gaps 6 to 15% narrower.", "4H-SiC": {"valence": -0.68, "conduction": 3.01}}}, "lowest held charges as the Fermi level rises through the gap of 4H-SiC": {"HSE06": ["+2", "0"], "HISS": ["+2", "0"], "TASK": ["0"], "r²SCAN": ["0"]}, "charge_transition_levels": [{"charges": "+2/+1", "eV": {"HSE06": 0.38, "HISS": 0.64, "TASK": 0.02, "r²SCAN": -0.06}, "against 4H-SiC": {"in the gap": ["HSE06", "HISS", "TASK"], "under the valence edge": ["r²SCAN"]}, "in_HSE06": {"both_charges_can_be_the_lowest": false, "mass_weighted_distortion_angstrom_root_u": 6.5, "note": "The two charges differ in their bonds, so the distortion and any relaxation energy include that rebonding, which may have a barrier.", "from the edges of 4H-SiC, eV": {"over_valence": 0.38, "under_conduction": 2.76}, "from the edges of amorphous SiO₂, eV": {"over_valence": 2.88, "under_conduction": 4.6}, "at the fixed atoms of charge +2": {"vertical_level_eV": 2.83, "relaxation_energy_eV": 2.45}, "eV in a cell of twice the area": 0.18}}, {"charges": "+2/0", "eV": {"HSE06": 0.23, "HISS": 0.48, "TASK": -0.03, "r²SCAN": -0.2}, "against 4H-SiC": {"in the gap": ["HSE06", "HISS"], "under the valence edge": ["TASK", "r²SCAN"]}, "in_HSE06": {"both_charges_can_be_the_lowest": true, "mass_weighted_distortion_angstrom_root_u": 7.4, "note": "The two charges differ in their bonds, so the distortion and any relaxation energy include that rebonding, which may have a barrier.", "from the edges of 4H-SiC, eV": {"over_valence": 0.23, "under_conduction": 2.9}, "from the edges of amorphous SiO₂, eV": {"over_valence": 2.73, "under_conduction": 4.74}, "eV in a cell of twice the area": 0.13}}, {"charges": "+1/0", "eV": {"HSE06": 0.09, "HISS": 0.31, "TASK": -0.08, "r²SCAN": -0.33}, "against 4H-SiC": {"in the gap": ["HSE06", "HISS"], "under the valence edge": ["TASK", "r²SCAN"]}, "in_HSE06": {"both_charges_can_be_the_lowest": false, "mass_weighted_distortion_angstrom_root_u": 1.8, "from the edges of 4H-SiC, eV": {"over_valence": 0.09, "under_conduction": 3.05}, "from the edges of amorphous SiO₂, eV": {"over_valence": 2.59, "under_conduction": 4.89}, "at the fixed atoms of charge +1": {"vertical_level_eV": 1.31, "relaxation_energy_eV": 1.22}, "eV in a cell of twice the area": 0.07}}, {"charges": "0/−1", "eV": {"HSE06": 3.59, "HISS": 3.91, "TASK": 3.64, "r²SCAN": 3.03}, "against 4H-SiC": {"over the conduction edge": ["HSE06", "HISS", "TASK", "r²SCAN"]}, "in_HSE06": {"both_charges_can_be_the_lowest": true, "mass_weighted_distortion_angstrom_root_u": 7.2, "note": "The two charges differ in their bonds, so the distortion and any relaxation energy include that rebonding, which may have a barrier.", "from the edges of 4H-SiC, eV": {"over_valence": 3.59, "under_conduction": -0.46}, "from the edges of amorphous SiO₂, eV": {"over_valence": 6.09, "under_conduction": 1.38}, "at the fixed atoms of charge −1": {"vertical_level_eV": 1.11, "relaxation_energy_eV": 2.49}, "eV in a cell of twice the area": 3.59}}, {"charges": "−1/−2", "eV": {"HSE06": 4.53, "HISS": 5.08, "TASK": 4.43, "r²SCAN": 3.98}, "against 4H-SiC": {"over the conduction edge": ["HSE06", "HISS", "TASK", "r²SCAN"]}, "in_HSE06": {"both_charges_can_be_the_lowest": true, "mass_weighted_distortion_angstrom_root_u": 7.7, "note": "The two charges differ in their bonds, so the distortion and any relaxation energy include that rebonding, which may have a barrier.", "from the edges of 4H-SiC, eV": {"over_valence": 4.53, "under_conduction": -1.4}, "from the edges of amorphous SiO₂, eV": {"over_valence": 7.03, "under_conduction": 0.44}, "at the fixed atoms of charge −2": {"vertical_level_eV": 2.8, "relaxation_energy_eV": 1.73}, "eV in a cell of twice the area": 4.59}}], "U = E(q+1) + E(q−1) − 2E(q), in eV, by q": {"+1": {"HSE06": -0.29, "HISS": -0.33, "TASK": -0.1, "r²SCAN": -0.27}, "0": {"HSE06": 3.5, "HISS": 3.61, "TASK": 3.73, "r²SCAN": 3.36}, "−1": {"HSE06": 0.94, "HISS": 1.16, "TASK": 0.79, "r²SCAN": 0.94}}, "charge_states": [{"charge": "+2", "formation_energy_eV": {"HSE06": 3.7, "HISS": 3.43, "r²SCAN": 4.61}, "in_HSE06": {"net_spin_moment_mu_B": 0, "atoms": [{"atom": "C281", "bonds_angstrom": {"O270": 1.111, "Si218": 2.023}, "bond_angles_degrees": [154.6], "iao_charge": 0.31}, {"atom": "Si212", "bonds_angstrom": {"O240": 1.579, "O242": 1.594, "O236": 1.651, "O280": 1.737}, "bond_angles_degrees": [86.8, 110.0, 110.9, 112.1, 115.7, 119.9], "iao_charge": 1.8, "iao_charge_in_the_clean_stack": 1.83}, {"atom": "O270", "bonds_angstrom": {"C281": 1.111}, "iao_charge": -0.05, "iao_charge_in_the_clean_stack": -0.92}, {"atom": "Si218", "bonds_angstrom": {"O259": 1.568, "O227": 1.596, "O219": 1.6, "C281": 2.023}, "bond_angles_degrees": [87.2, 89.1, 107.4, 118.0, 121.3, 128.7], "iao_charge": 1.78, "iao_charge_in_the_clean_stack": 1.84}], "new_bonds_angstrom": {"Si212–O280": 1.74, "Si218–C281": 2.02, "O270–C281": 1.11}, "broken_bonds_angstrom": {"Si212–O270": 3.16, "Si218–O270": 3.06}, "largest_move_of_a_host_atom_angstrom": {"within 5 Å": 1.54, "beyond": 0.24}, "localised_orbitals": [{"eV": 1.55, "spin": "both", "filling": 0.0, "share_on_the_near_atoms": 0.98, "largest_shares": {"C281": 0.54, "O270": 0.26}}, {"eV": 2.15, "spin": "both", "filling": 0.0, "share_on_the_near_atoms": 0.99, "largest_shares": {"C281": 0.58, "O270": 0.27}}], "included_correction_for_periodic_images_eV": 0.52, "near_atoms_angstrom": {"C281": [-0.33, 0.03, -0.26], "O270": [-0.7, 0.03, 0.78], "Si218": [-0.35, 0.59, -2.21], "O219": [0.03, 2.08, -1.76], "O242": [1.75, -2.1, 0.8], "O236": [1.08, -0.13, 2.68], "Si212": [2.19, -0.86, 1.7], "O227": [-1.79, -0.08, -2.31], "O240": [2.95, 0.2, 0.82], "O262": [-1.64, -2.41, -1.03], "O259": [0.76, 0.11, -3.2], "O232": [2.63, 1.67, -1.29], "O256": [-2.47, -2.32, 1.38], "Si209": [-2.56, -1.57, -2.09], "Si214": [1.59, 2.72, -1.98], "Si204": [-1.75, -3.29, 0.34], "O244": [-0.31, -3.67, 0.96], "O280": [3.0, -1.36, 3.15]}}, "change of HSE06's formation energy in a cell of twice the area, eV": 0.23, "higher_forms_without_the_electronic_search": {"r²SCAN": [{"eV_higher": 0.42, "net_spin_moment_mu_B": 0, "new_bonds_angstrom": {"Si209–C281": 1.89, "O227–C281": 1.24, "O231–C281": 1.36}, "broken_bonds_angstrom": {"Si209–O227": 2.78}}, {"eV_higher": 0.5, "net_spin_moment_mu_B": 0, "new_bonds_angstrom": {"Si218–C281": 1.9, "O227–C281": 1.2}, "broken_bonds_angstrom": {"Si218–O227": 2.89}}, {"eV_higher": 0.78, "net_spin_moment_mu_B": 0, "new_bonds_angstrom": {"Si218–C281": 1.9, "O270–C281": 1.21}, "broken_bonds_angstrom": {"Si218–O270": 2.81}}]}}, {"charge": "+1", "formation_energy_eV": {"HSE06": 4.08, "HISS": 4.08, "r²SCAN": 4.55}, "in_HSE06": {"net_spin_moment_mu_B": 1, "atoms": [{"atom": "C281", "bonds_angstrom": {"O270": 1.168, "Si212": 2.014, "Si218": 2.094}, "bond_angles_degrees": [110.5, 117.2, 132.0], "iao_charge": -0.03}, {"atom": "O270", "bonds_angstrom": {"C281": 1.168}, "iao_charge": -0.12, "iao_charge_in_the_clean_stack": -0.92}, {"atom": "Si212", "bonds_angstrom": {"O240": 1.58, "O242": 1.597, "O236": 1.614, "C281": 2.014}, "bond_angles_degrees": [100.4, 101.8, 105.7, 113.6, 113.7, 118.8], "iao_charge": 1.71, "iao_charge_in_the_clean_stack": 1.83}, {"atom": "Si218", "bonds_angstrom": {"O259": 1.588, "O227": 1.601, "O219": 1.611, "C281": 2.094}, "bond_angles_degrees": [89.9, 96.3, 105.8, 113.8, 123.1, 127.0], "iao_charge": 1.73, "iao_charge_in_the_clean_stack": 1.84}], "new_bonds_angstrom": {"Si212–C281": 2.01, "Si218–C281": 2.09, "O270–C281": 1.17}, "broken_bonds_angstrom": {"Si212–O270": 2.75, "Si218–O270": 2.73}, "largest_move_of_a_host_atom_angstrom": {"within 5 Å": 1.72, "beyond": 0.18}, "hirshfeld_spins": {"O270": 0.41, "C281": 0.21, "Si218": 0.12, "Si212": 0.1}, "hyperfine_couplings_MHz": [{"atom": "Si212", "isotope": "Si-29", "isotropic": -171.9, "principal_values": [-204.9, -155.5, -155.4]}, {"atom": "Si218", "isotope": "Si-29", "isotropic": -159.0, "principal_values": [-190.8, -143.5, -142.7]}, {"atom": "O270", "isotope": "O-17", "isotropic": -31.1, "principal_values": [-181.2, 39.0, 49.0]}, {"atom": "C281", "isotope": "C-13", "isotropic": -71.1, "principal_values": [-101.6, -90.6, -21.2]}], "localised_orbitals": [{"eV": 0.27, "spin": "down", "filling": 0.0, "share_on_the_near_atoms": 0.97, "largest_shares": {"O270": 0.36, "C281": 0.25, "Si218": 0.12, "Si212": 0.1}}, {"eV": 2.24, "spin": "up", "filling": 0.0, "share_on_the_near_atoms": 0.99, "largest_shares": {"C281": 0.55, "O270": 0.26}}, {"eV": 2.47, "spin": "down", "filling": 0.0, "share_on_the_near_atoms": 0.98, "largest_shares": {"C281": 0.54, "O270": 0.28}}], "included_correction_for_periodic_images_eV": 0.19, "near_atoms_angstrom": {"C281": [0.01, 0.05, 0.04], "O270": [-0.99, 0.28, 0.62], "Si212": [1.59, -0.53, 1.14], "Si218": [-0.2, 0.53, -1.98], "O219": [0.16, 2.07, -1.65], "O227": [-1.66, -0.1, -2.17], "O242": [1.72, -2.05, 0.68], "O236": [1.09, -0.21, 2.64], "O240": [2.79, 0.38, 0.67], "O262": [-1.64, -2.46, -0.99], "O259": [0.85, 0.08, -3.09], "Si209": [-2.49, -1.53, -2.02], "O232": [2.81, 1.8, -1.46], "O256": [-2.46, -2.36, 1.44], "Si204": [-1.73, -3.31, 0.39], "Si214": [1.64, 2.77, -2.0], "O244": [-0.28, -3.67, 1.0]}}, "change of HSE06's formation energy in a cell of twice the area, eV": 0.03, "higher_forms_without_the_electronic_search": {"HSE06": [{"eV_higher": 0.12, "net_spin_moment_mu_B": 1, "new_bonds_angstrom": {"Si218–C281": 1.9, "O227–C281": 1.2}, "broken_bonds_angstrom": {"Si218–O227": 2.9}}], "r²SCAN": [{"eV_higher": 0.15, "net_spin_moment_mu_B": 1, "new_bonds_angstrom": {"Si209–C281": 1.86, "O227–C281": 1.23}, "broken_bonds_angstrom": {"Si209–O227": 2.96}}, {"eV_higher": 0.25, "net_spin_moment_mu_B": 1, "new_bonds_angstrom": {"Si218–C281": 1.89, "O270–C281": 1.22}, "broken_bonds_angstrom": {"Si218–O270": 2.81}}, {"eV_higher": 0.64, "net_spin_moment_mu_B": 1, "new_bonds_angstrom": {"Si218–C281": 1.9, "O270–C281": 1.2}, "broken_bonds_angstrom": {"Si218–O270": 2.76}}]}}, {"charge": "0", "formation_energy_eV": {"HSE06": 4.17, "HISS": 4.38, "r²SCAN": 4.22}, "in_HSE06": {"net_spin_moment_mu_B": 0, "atoms": [{"atom": "C281", "bonds_angstrom": {"O270": 1.22, "Si212": 1.903, "Si218": 1.936}, "bond_angles_degrees": [110.5, 116.5, 132.8], "iao_charge": -0.2}, {"atom": "Si212", "bonds_angstrom": {"O240": 1.611, "O242": 1.628, "O236": 1.643, "C281": 1.903}, "bond_angles_degrees": [105.1, 108.4, 108.5, 109.1, 112.3, 113.5], "iao_charge": 1.64, "iao_charge_in_the_clean_stack": 1.83}, {"atom": "O270", "bonds_angstrom": {"C281": 1.22}, "iao_charge": -0.38, "iao_charge_in_the_clean_stack": -0.92}, {"atom": "Si218", "bonds_angstrom": {"O259": 1.628, "O227": 1.633, "O219": 1.642, "C281": 1.936}, "bond_angles_degrees": [97.8, 101.1, 102.2, 107.7, 123.1, 126.8], "iao_charge": 1.64, "iao_charge_in_the_clean_stack": 1.84}], "new_bonds_angstrom": {"Si212–C281": 1.9, "Si218–C281": 1.94, "O270–C281": 1.22}, "broken_bonds_angstrom": {"Si212–O270": 2.68, "Si218–O270": 2.62}, "largest_move_of_a_host_atom_angstrom": {"within 5 Å": 1.73, "beyond": 0.23}, "localised_orbitals": [{"eV": 0.07, "spin": "both", "filling": 1.0, "share_on_the_near_atoms": 0.98, "largest_shares": {"O270": 0.45, "C281": 0.21, "Si218": 0.1, "Si212": 0.09}}, {"eV": 3.96, "spin": "both", "filling": 0.0, "share_on_the_near_atoms": 0.88, "largest_shares": {"C281": 0.42, "O270": 0.27}}], "included_correction_for_periodic_images_eV": 0.0, "near_atoms_angstrom": {"C281": [0.0, 0.0, 0.0], "O270": [-1.07, 0.11, 0.58], "Si212": [1.5, -0.48, 1.07], "Si218": [-0.18, 0.49, -1.86], "O219": [0.13, 2.1, -1.7], "O227": [-1.66, -0.09, -2.23], "O242": [1.79, -2.04, 0.7], "O236": [1.11, -0.25, 2.65], "O240": [2.81, 0.38, 0.71], "O262": [-1.7, -2.46, -1.0], "O259": [0.82, 0.1, -3.08], "Si209": [-2.5, -1.48, -2.03], "O232": [2.79, 1.81, -1.43], "Si204": [-1.73, -3.3, 0.39], "O244": [-0.27, -3.63, 0.97], "Si214": [1.6, 2.77, -1.99], "O256": [-2.49, -2.44, 1.48]}}, "change of HSE06's formation energy in a cell of twice the area, eV": 0.01, "higher_forms_without_the_electronic_search": {"r²SCAN": [{"eV_higher": 0.56, "net_spin_moment_mu_B": 0, "new_bonds_angstrom": {"Si212–C281": 1.95, "Si218–C281": 1.89, "O270–C281": 1.23}, "broken_bonds_angstrom": {"Si212–O270": 2.64, "Si218–O270": 2.53}}, {"eV_higher": 0.7, "net_spin_moment_mu_B": 0, "new_bonds_angstrom": {"Si212–Si218": 2.42, "Si212–C281": 1.93, "O236–C281": 1.37, "O270–C281": 1.2}, "broken_bonds_angstrom": {"Si212–O236": 2.93, "Si212–O270": 2.7, "Si218–O270": 3.29}}, {"eV_higher": 0.91, "net_spin_moment_mu_B": 2, "new_bonds_angstrom": {"Si218–C281": 1.81, "O227–C281": 1.32}, "broken_bonds_angstrom": {"Si218–O227": 2.79}}, {"eV_higher": 1.55, "net_spin_moment_mu_B": 0, "new_bonds_angstrom": {"Si218–C281": 1.9, "O227–C281": 1.32}, "broken_bonds_angstrom": {"Si218–O227": 2.45}}, {"eV_higher": 1.83, "net_spin_moment_mu_B": 0, "new_bonds_angstrom": {"Si209–C281": 1.86, "O227–C281": 1.3}, "broken_bonds_angstrom": {"Si209–O227": 2.77}}, {"eV_higher": 2.02, "net_spin_moment_mu_B": 0, "new_bonds_angstrom": {"Si218–C281": 1.88, "O270–C281": 1.31}, "broken_bonds_angstrom": {"Si218–O270": 2.54}}]}}, {"charge": "−1", "formation_energy_eV": {"HSE06": 7.76, "HISS": 8.3, "r²SCAN": 7.25}, "in_HSE06": {"net_spin_moment_mu_B": 1, "atoms": [{"atom": "C281", "bonds_angstrom": {"O270": 1.336, "Si212": 1.829, "Si218": 1.853}, "bond_angles_degrees": [107.2, 121.6, 131.0], "iao_charge": -0.49}, {"atom": "Si212", "bonds_angstrom": {"O240": 1.629, "O242": 1.645, "O236": 1.673, "C281": 1.829}, "bond_angles_degrees": [103.3, 104.9, 108.0, 109.3, 112.9, 118.2], "iao_charge": 1.63, "iao_charge_in_the_clean_stack": 1.83}, {"atom": "O270", "bonds_angstrom": {"C281": 1.336, "Si204": 1.912}, "bond_angles_degrees": [140.9], "iao_charge": -0.58, "iao_charge_in_the_clean_stack": -0.92}, {"atom": "Si218", "bonds_angstrom": {"O227": 1.647, "O259": 1.658, "O219": 1.66, "C281": 1.853}, "bond_angles_degrees": [97.0, 103.7, 104.7, 107.3, 122.2, 123.5], "iao_charge": 1.63, "iao_charge_in_the_clean_stack": 1.84}], "new_bonds_angstrom": {"Si204–O270": 1.91, "Si212–C281": 1.83, "Si218–C281": 1.85, "O270–C281": 1.34}, "broken_bonds_angstrom": {"Si212–O270": 2.56, "Si218–O270": 2.79}, "largest_move_of_a_host_atom_angstrom": {"within 5 Å": 1.83, "beyond": 0.39}, "hirshfeld_spins": {"C281": 0.48, "O270": 0.23, "Si218": 0.1, "Si212": 0.08}, "hyperfine_couplings_MHz": [{"atom": "C281", "isotope": "C-13", "isotropic": 50.3, "principal_values": [-4.8, -4.3, 160.0]}, {"atom": "O270", "isotope": "O-17", "isotropic": -41.7, "principal_values": [-119.4, -3.9, -2.0]}, {"atom": "Si212", "isotope": "Si-29", "isotropic": 46.6, "principal_values": [40.7, 48.7, 50.5]}, {"atom": "Si218", "isotope": "Si-29", "isotropic": 43.1, "principal_values": [33.6, 46.9, 48.8]}], "localised_orbitals": [{"eV": 0.71, "spin": "up", "filling": 1.0, "share_on_the_near_atoms": 0.98, "largest_shares": {"O270": 0.48, "C281": 0.17, "Si212": 0.08, "Si218": 0.07}}, {"eV": 0.92, "spin": "down", "filling": 1.0, "share_on_the_near_atoms": 0.98, "largest_shares": {"O270": 0.47, "C281": 0.18, "Si212": 0.08, "Si218": 0.08}}, {"eV": 2.14, "spin": "up", "filling": 1.0, "share_on_the_near_atoms": 0.98, "largest_shares": {"C281": 0.51, "O270": 0.25}}], "included_correction_for_periodic_images_eV": 0.19, "near_atoms_angstrom": {"C281": [0.05, -0.46, -0.08], "O270": [-0.88, -1.24, 0.46], "Si218": [-0.2, 0.38, -1.72], "Si212": [1.52, -0.53, 1.01], "O219": [0.19, 1.98, -1.52], "O227": [-1.71, -0.11, -2.17], "O236": [1.14, -0.27, 2.62], "O240": [2.76, 0.47, 0.7], "O242": [2.05, -2.08, 0.82], "O259": [0.75, 0.1, -3.05], "Si204": [-1.57, -3.02, 0.36], "O262": [-1.95, -2.67, -1.21], "Si209": [-2.59, -1.49, -2.09], "Si214": [1.58, 2.73, -1.92], "O244": [-0.15, -3.62, 0.91], "O232": [2.88, 1.87, -1.47], "O256": [-2.58, -2.58, 1.55]}}, "change of HSE06's formation energy in a cell of twice the area, eV": 0.01, "higher_forms_without_the_electronic_search": {"r²SCAN": [{"eV_higher": 0.22, "net_spin_moment_mu_B": 1, "new_bonds_angstrom": {"Si209–O270": 2.0, "Si212–C281": 1.84, "Si218–C281": 1.84, "O270–C281": 1.35}, "broken_bonds_angstrom": {"Si212–O270": 2.78, "Si218–O270": 2.58}}, {"eV_higher": 0.43, "net_spin_moment_mu_B": 1, "new_bonds_angstrom": {"Si212–C281": 1.82, "Si218–C281": 1.79, "O270–C281": 1.33}, "broken_bonds_angstrom": {"Si212–O270": 2.66, "Si218–O270": 2.44}}]}}, {"charge": "−2", "formation_energy_eV": {"HSE06": 12.29, "HISS": 13.38, "r²SCAN": 11.23}, "in_HSE06": {"net_spin_moment_mu_B": 0, "atoms": [{"atom": "C281", "bonds_angstrom": {"O270": 1.48, "Si218": 1.773, "Si212": 1.773}, "bond_angles_degrees": [103.3, 122.9, 129.9], "iao_charge": -0.84}, {"atom": "Si212", "bonds_angstrom": {"O240": 1.655, "O242": 1.662, "O236": 1.734, "C281": 1.773}, "bond_angles_degrees": [99.9, 102.9, 105.3, 110.9, 115.6, 120.4], "iao_charge": 1.57, "iao_charge_in_the_clean_stack": 1.83}, {"atom": "O270", "bonds_angstrom": {"C281": 1.48, "Si209": 1.821, "Si204": 1.985}, "bond_angles_degrees": [93.9, 123.1, 142.9], "iao_charge": -0.61, "iao_charge_in_the_clean_stack": -0.92}, {"atom": "Si218", "bonds_angstrom": {"O227": 1.643, "O219": 1.67, "O259": 1.697, "C281": 1.773}, "bond_angles_degrees": [94.9, 100.3, 100.7, 112.6, 124.8, 125.3], "iao_charge": 1.58, "iao_charge_in_the_clean_stack": 1.84}], "new_bonds_angstrom": {"Si204–O270": 1.98, "Si209–O270": 1.82, "Si212–C281": 1.77, "Si218–C281": 1.77, "O270–C281": 1.48}, "broken_bonds_angstrom": {"Si212–O270": 2.86, "Si218–O270": 2.56}, "largest_move_of_a_host_atom_angstrom": {"within 5 Å": 2.0, "beyond": 0.16}, "localised_orbitals": [{"eV": 0.44, "spin": "both", "filling": 1.0, "share_on_the_near_atoms": 0.94, "largest_shares": {"C281": 0.28, "O270": 0.17, "Si218": 0.1, "O227": 0.08}}, {"eV": 3.64, "spin": "both", "filling": 1.0, "share_on_the_near_atoms": 0.97, "largest_shares": {"C281": 0.57, "O270": 0.14}}], "included_correction_for_periodic_images_eV": 0.74, "near_atoms_angstrom": {"C281": [-0.03, -0.45, -0.29], "Si212": [1.32, -0.57, 0.85], "Si218": [-0.16, 0.49, -1.79], "O270": [-1.04, -1.51, -0.46], "O219": [0.27, 2.09, -1.6], "O240": [2.59, 0.46, 0.58], "O236": [1.07, -0.3, 2.54], "O227": [-1.62, -0.03, -2.33], "O242": [1.99, -2.09, 0.81], "Si209": [-2.32, -1.47, -1.76], "O259": [0.79, 0.25, -3.18], "Si204": [-1.7, -3.21, 0.32], "O244": [-0.19, -3.61, 0.86], "O256": [-2.38, -2.41, 1.58], "Si214": [1.69, 2.76, -1.99], "O232": [2.97, 1.85, -1.55], "O262": [-2.49, -3.05, -1.09]}}, "change of HSE06's formation energy in a cell of twice the area, eV": 0.07}], "to_add_to_HSE06's_formation_energies_eV": {"with C from 4H-SiC that is in equilibrium with the element Si": 0.55}, "agreement_of_the_functionals": {"formation_energies_of_one_sign": "5 of 5"}, "run_times": ["r²SCAN relaxation in our DFT code, 39 runs (280 to 281 atoms): 40 to 1,716 s each on 16 vCPUs (AMD EPYC, AMD EPYC 9755, Intel Xeon).", "search of the defect's forms with the learned potential PET-MAD, 2 runs (281 atoms): 557 to 948 s each on 16 vCPUs (AMD EPYC).", "r²SCAN single point with a search for lower states in our DFT code, 8 runs (280 to 281 atoms): 90 to 1,764 s each on 16 vCPUs (AMD EPYC, Intel Xeon, Intel Xeon 6975P-C).", "r²SCAN rough single points on the proposed forms in our DFT code, 5 runs (281 atoms): 60 to 509 s each on 16 vCPUs (AMD EPYC, AMD EPYC 9755, Intel Xeon).", "relaxations with a learned potential, and not DFT, 10 runs (281 atoms): 7 to 18 s each on one shared H100.", "HSE06 relaxation in our DFT code, 8 runs (280 to 281 atoms): 263 to 3,526 s each on 16 vCPUs (AMD EPYC, Intel Xeon, Intel Xeon 6975P-C).", "HSE06 single point with a search for lower states in our DFT code (280 atoms): 31 s on one H200.", "HSE06 single point with a search for lower states in our DFT code, 10 runs (281 atoms): 33 to 78 s each on one H100.", "HISS single point with a search for lower states in our DFT code, 5 runs (281 atoms): 48 to 66 s each on one H100.", "HISS single point with a search for lower states in our DFT code (280 atoms): 70 s on one H200.", "TASK single point with a search for lower states in our DFT code, 5 runs (281 atoms): 12 to 22 s each on one H100.", "TASK single point with a search for lower states in our DFT code (280 atoms): 89 s on 16 vCPUs (AMD EPYC).", "r²SCAN relaxation in our DFT code (280 atoms): 18 s on one H100.", "HSE06 relaxation in our DFT code (560 atoms): 70 s on one H200.", "HSE06 relaxation in our DFT code, 5 runs (561 atoms): 40 to 77 s each on one H100."]}